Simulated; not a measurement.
{"formula": "CuNiS4", "space_group": "C2/c", "property": "one free layer's structure and bands, and the energy to peel it off the crystal", "method": {"name": "r²SCAN+rVV10", "program": "dft", "known_error": "Layers with moments or a Hubbard U are all but untested against measurement, and in our tests of r²SCAN+rVV10 on others its exfoliation energies lay within the wide scatter of measurements for three crystals and 35% under the one measurement for a fourth, and of gapless layers only graphene has been compared, whose work function it put 0.3 eV too low."}, "notes": ["Energies are for each Å² that the layer has in the crystal.", "The layer's values leave out spin–orbit coupling.", "The free layer keeps the order of spins that it has within the crystal, and no other was tried.", "r²SCAN can give a metal moments that the real one lacks, so the layer's may be false, and so may the bands that it has with them.", "The layer was relaxed with about 14 Å of vacuum between its images, keeping its symmetry, and wasn't tested for distortions or unstable vibrations. Its cell is converged to about 0.3% by its stress, with any steps made between relaxations in fixed cells.", "The space group and the ground state are the bulk crystal's, as are the sizes of the errors in the later notes, though their warnings about the method hold for the layer too."], "caution": "Some of these results are doubtful; see the notes after them.", "values": {"exfoliation_energy_meV_per_Å2": 18.2, "exfoliation_energy_meV_per_atom": 90, "exfoliation_energy_without_relaxing_the_layer_meV_per_Å2": 24.9, "layer_band_gap_eV": 0.0, "layer_states_at_fermi_level_per_eV_per_atom": 0.51, "layer_work_function_eV": 5.15, "layer_magnetic_order": "ferromagnetic", "layer_net_moment_μB_per_formula_unit": 0.34, "layer_thickness_between_outermost_nuclei_Å": 2.27, "layer_strain_when_freed_percent": {"least": -5.8, "greatest": -1.8}, "layer_spacing_in_the_crystal_Å": 3.61, "shortest_contact_between_layers_Å": 3.17}, "structure": {"free_layer": {"layer_group_in_its_standard_setting": "p112/a", "cell": {"a": 5.263, "b": 10.434, "gamma": 92.9}, "columns": ["element", "x", "y", "height_Å"], "atoms": [["Cu", 0.0, 0.25, -0.459], ["Cu", 0.0, 0.75, 0.459], ["Ni", 0.5, 0.0, 0.0], ["Ni", 0.5, 0.5, 0.0], ["S", 0.3804, 0.3269, -1.134], ["S", 0.6196, 0.1731, -1.134], ["S", 0.127, 0.5676, -0.416], ["S", 0.873, 0.9324, -0.416], ["S", 0.127, 0.0676, 0.416], ["S", 0.873, 0.4324, 0.416], ["S", 0.3804, 0.8269, 1.134], ["S", 0.6196, 0.6731, 1.134]], "relaxed_in": "r²SCAN+rVV10"}, "bulk_crystal": {"cell": {"a": 12.149, "b": 7.216, "c": 5.404, "beta": 115.4}, "sites": [["Cu", "4e", 0, 0.267, 0.25], ["Ni", "4c", 0.25, 0.25, 0], ["S", "8f", 0.0684, 0.1799, 0.9465], ["S", "8f", 0.1956, 0.328, 0.5679]], "relaxed_in": "r²SCAN+rVV10", "starting_structure": "a calculated one from the Alexandria database"}}, "ground_state": {"method": "r²SCAN+rVV10", "program": "dft", "energy_above_hull_meV_per_atom": 151, "magnetic_order": "ferromagnetic", "kind_of_order_is_decided_in_this_method": false}, "notes_on_the_results": {"notes": ["The layer changes its shape when it's freed, with atoms moving by up to 0.6 Å.", "The layer's energy falls unusually far as it relaxes. That may mean that its electrons have settled in another state than the crystal's, and then its values are false.", "The shortest contact between the crystal's layers is Ni–S, which may be partly a chemical bond, unlike those in the van der Waals crystals of our tests.", "The remaining notes are on the crystal's structure and ground state.", "The crystal's relaxation moved far from the starting structure.", "The magnetic order is undecided, since the lowest states are too close to rank with confidence. DFT often gives a metal weak moments that the real one lacks, so this one's may not be real."]}, "run_times": {"this_property": ["r²SCAN+rVV10 single point, 12 runs (12 atoms, spin-polarised): from 23 s (50 k-points, cell with vacuum) to 97 s (900 k-points) on 16 vCPUs (AMD EPYC), summing to 14 min.", "r²SCAN+rVV10 relaxation in a fixed cell, 8 runs (12 atoms, 50 k-points, spin-polarised, cell with vacuum): from 24 s (5 steps) to 80 s (11 steps) on 16 vCPUs (AMD EPYC), summing to 5.7 min.", "r²SCAN+rVV10 single point with band energies, 2 runs (12 atoms, 66 k-points, spin-polarised, cell with vacuum): 63 s (bands at 128 k-points) and 64 s (bands at 61 k-points) on 16 vCPUs (AMD EPYC).", "Together these used 5.8 vCPU-hours."]}}